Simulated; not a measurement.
{"formula": "LaAgTiO4", "space_group": "P4/nmm", "property": "phonon spectrum", "method": {"name": "harmonic phonons by finite displacements in r²SCAN", "program": "Our DFT code for the forces and phonopy 4.13 for the interpolation, with our own scripts for the force constants and sums", "known_error": "In our tests of r²SCAN, 11 of 136 crystals with a measured structure had an imaginary mode, and in 7 crystals whose lowest mode was at 20i to 73i cm⁻¹, VASP's lay within 9 cm⁻¹ of it."}, "notes": ["The force constants are from frozen waves at 6 distinct wavevectors, on a superlattice that is at least 7 Å across.", "The LO–TO splitting is from Born charges and ε∞ found by perturbation theory in our DFT code with r²SCAN.", "The zone's boundary is listed only where a wave doubles the cell.", "A negative frequency is an imaginary one.", "The remaining notes are on the crystal's structure and ground state.", "r²SCAN puts Cu's and Ag's filled d levels too high, so such a compound's gap is typically 0.8 to 1.5 eV too narrow, and can close."], "caution": "Some of these results are doubtful; see the notes after them.", "structure": {"origin_choice": 2, "cell": {"a": 3.717, "c": 13.532}, "sites": [["Ag", "2c", 0.25, 0.25, 0.0759], ["La", "2c", 0.25, 0.25, 0.3923], ["Ti", "2c", 0.25, 0.25, 0.7739], ["O", "2c", 0.25, 0.25, 0.5692], ["O", "2c", 0.25, 0.25, 0.9046], ["O", "4f", 0.75, 0.25, 0.2649]], "relaxed_in": "r²SCAN", "starting_structure": "a measured one from the Crystallography Open Database"}, "values": {"has_imaginary_modes": true, "most_imaginary_frequency_cm-1": -14, "most_imaginary_at": "Z", "highest_frequency_cm-1": 848, "optical_frequencies_at_gamma_cm-1": [32, 32, 34, 34, 73, 73, 78, 94, 125, 125, 136, 136, 146, 175, 175, 204, 205, 205, 215, 215, 232, 252, 252, 290, 291, 305, 305, 308, 308, 389, 392, 519, 520, 593, 593, 594, 594, 780, 848], "frequencies_at_zone_boundary_cm-1": {"Z": [-14, -14, 27, 27, 48, 51, 51, 65, 65, 66, 89, 123, 123, 137, 137, 158, 179, 179, 198, 198, 210, 219, 219, 235, 252, 252, 290, 291, 305, 305, 308, 308, 389, 517, 520, 540, 593, 593, 594, 594, 845, 848], "X": [30, 30, 57, 57, 67, 67, 85, 85, 94, 94, 115, 115, 141, 141, 169, 169, 204, 204, 217, 217, 255, 255, 269, 269, 298, 298, 360, 360, 396, 396, 397, 397, 427, 427, 526, 526, 552, 552, 684, 684, 788, 788], "R": [30, 30, 57, 57, 69, 69, 85, 85, 94, 94, 118, 118, 138, 138, 160, 160, 217, 217, 217, 217, 255, 255, 263, 263, 299, 299, 361, 361, 396, 396, 400, 400, 425, 425, 526, 526, 552, 552, 684, 684, 788, 788], "M": [40, 40, 50, 50, 71, 71, 74, 74, 113, 113, 141, 141, 152, 152, 167, 167, 182, 182, 188, 188, 228, 228, 294, 294, 329, 329, 339, 339, 372, 372, 442, 442, 444, 444, 486, 486, 531, 531, 704, 704, 828, 828], "A": [40, 40, 46, 46, 74, 74, 89, 89, 98, 98, 141, 141, 153, 153, 164, 164, 182, 182, 192, 192, 228, 228, 293, 293, 330, 330, 338, 338, 372, 372, 442, 442, 444, 444, 486, 486, 531, 531, 704, 704, 828, 828]}, "dispersion_cm-1": {"(ζ, 0, 0)": {"ζ = 0": [0, 0, 0, 32, 32, 34, 41, 73, 73, 78, 94, 125, 131, 136, 136, 146, 175, 195, 204, 205, 205, 215, 226, 232, 252, 252, 290, 291, 305, 308, 308, 389, 392, 467, 519, 520, 593, 594, 594, 718, 780, 848], "ζ = 1/12*": [-22, 21, 33, 34, 38, 43, 54, 76, 76, 77, 99, 123, 123, 134, 146, 161, 178, 192, 199, 207, 217, 217, 225, 239, 253, 256, 293, 298, 306, 309, 312, 389, 405, 468, 515, 517, 591, 592, 604, 718, 781, 841], "ζ = 1/4*": [32, 32, 39, 46, 53, 60, 65, 87, 89, 107, 109, 121, 130, 144, 163, 167, 182, 199, 213, 215, 229, 241, 255, 258, 284, 294, 306, 310, 336, 344, 346, 396, 439, 458, 506, 508, 577, 577, 648, 712, 785, 811], "ζ = 1/2": [30, 30, 57, 57, 67, 67, 85, 85, 94, 94, 115, 115, 141, 141, 169, 169, 204, 204, 217, 217, 255, 255, 269, 269, 298, 298, 360, 360, 396, 396, 397, 397, 427, 427, 526, 526, 552, 552, 684, 684, 788, 788]}, "(ζ, ζ, 0)": {"ζ = 0": [0, 0, 0, 32, 32, 34, 41, 73, 73, 78, 94, 125, 131, 136, 136, 146, 175, 195, 204, 205, 205, 215, 226, 232, 252, 252, 290, 291, 305, 308, 308, 389, 392, 467, 519, 520, 593, 594, 594, 718, 780, 848], "ζ = 1/12*": [-26, 28, 36, 37, 45, 55, 55, 76, 77, 84, 102, 116, 132, 144, 145, 167, 170, 188, 202, 207, 224, 225, 227, 247, 253, 261, 292, 302, 306, 313, 314, 389, 416, 471, 511, 515, 586, 586, 616, 720, 782, 835], "ζ = 1/4*": [37, 38, 39, 47, 52, 65, 96, 98, 101, 110, 121, 140, 152, 159, 160, 165, 180, 181, 218, 247, 255, 264, 264, 277, 301, 305, 314, 335, 338, 359, 365, 389, 441, 452, 509, 514, 539, 539, 681, 721, 797, 806], "ζ = 1/2": [40, 40, 50, 50, 71, 71, 74, 74, 113, 113, 141, 141, 152, 152, 167, 167, 182, 182, 188, 188, 228, 228, 294, 294, 329, 329, 339, 339, 372, 372, 442, 442, 444, 444, 486, 486, 531, 531, 704, 704, 828, 828]}, "(0, 0, ζ)": {"ζ = 0": [0, 0, 0, 32, 32, 34, 34, 73, 73, 78, 104, 125, 125, 136, 136, 146, 175, 175, 205, 205, 215, 215, 217, 232, 252, 252, 290, 291, 305, 305, 308, 308, 389, 517, 519, 540, 593, 593, 594, 594, 845, 848], "ζ = 1/4*": [-11, -11, 28, 28, 28, 44, 44, 70, 70, 75, 95, 124, 124, 136, 136, 153, 176, 176, 202, 202, 213, 218, 218, 233, 252, 252, 290, 291, 305, 305, 308, 308, 389, 517, 519, 540, 593, 593, 594, 594, 845, 848], "ζ = 1/2": [-14, -14, 27, 27, 48, 51, 51, 65, 65, 66, 89, 123, 123, 137, 137, 158, 179, 179, 198, 198, 210, 219, 219, 235, 252, 252, 290, 291, 305, 305, 308, 308, 389, 517, 520, 540, 593, 593, 594, 594, 845, 848]}}, "density_of_states": {"bin_width_cm-1": 50, "percent_of_modes": [8, 12, 11, 10, 9, 9, 8, 6, 6, 1, 7, 2, 0, 2, 2, 2, 3], "percent_imaginary": 0.2}, "mean_frequency_cm-1": null, "zero_point_energy_meV_per_atom": null, "vibrational_entropy_J_per_K_mol_atoms": null, "isochoric_heat_capacity_J_per_K_mol_atoms": null}, "ground_state": {"method": "r²SCAN", "program": "our DFT code", "energy_above_hull_meV_per_atom": 83, "magnetic_order": "none"}, "notes_on_the_results": {"notes": ["There are imaginary modes at 1 of the 6 wavevectors that were calculated. The lowest calculated mode is 14i cm⁻¹ at Z. It has 35% of its kinetic energy on La, 34% on Ag, 18% on O and 13% on Ti, and moves the atoms mostly perpendicular to c. So the crystal would probably distort at 0 K, unless zero-point motion prevents it. Heat can make such a structure stable, which harmonic phonons can't show. The interpolation between the waves goes down to 26i cm⁻¹, which may be its own error.", "The optical frequencies at Γ are without the shift of the longitudinal modes, which takes none above the highest.", "The sums over the modes don't count as values, since they need every mode to be real. With every imaginary mode, which is 0.2% of all, taken as a real one of the same size, the sums over the zone give a mean frequency of 288 cm⁻¹, a zero-point energy of 53.6 meV per atom, and at 298 K an entropy of 27.2 and a heat capacity of 20.5 J/(K·mol of atoms). The lowest gap in the spectrum runs from 723 to 780 cm⁻¹.", "The dispersion's lines are in the reciprocal axes of the conventional cell, and run from Γ up to the wave that doubles the primitive cell. A point with * is interpolated, which is least sure for the lowest branches, and can make a real mode imaginary. At ζ = 0 the longitudinal modes have their shift for that direction. On a superlattice under 10 Å across, a low mode with * can be off by half or more, as one was in our test of HfVGe. A mode with * that lies below the lowest calculated one may be the interpolation's own error. Here the interpolation may well make the lowest modes too soft."]}, "run_times": {"this_property": ["Our DFT code, r²SCAN single point (14 atoms, 144 k-points): 18 s on 4 vCPUs (AMD EPYC).", "Our DFT code, r²SCAN single point, 40 runs: from 12 s (14 atoms, 144 k-points) to 48 s (28 atoms, 72 k-points) on 16 vCPUs (AMD EPYC), summing to 17 min.", "Our DFT code, r²SCAN DFPT permittivity and Born charges with their ground state (14 atoms, 72 k-points, further k-points of its own for the field's response): 14 s on 16 vCPUs (AMD EPYC).", "phonopy, phonon spectrum and thermal properties from given force constants (14 atoms): 2 s on 4 vCPUs (AMD EPYC).", "phonopy, phonon density of states from given force constants (14 atoms): 2 s on 4 vCPUs (AMD EPYC).", "phonopy, phonon dispersion from given force constants (14 atoms): 2 s on 4 vCPUs (AMD EPYC).", "Together these used 4.7 vCPU-hours."]}}